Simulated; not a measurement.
{"formula": "ZnSnF6", "space_group": "P-31c", "property": "band gap under pressure", "method": {"name": "r²SCAN, from cells of slightly less and more volume with the shape and atoms relaxed, at 0 K", "program": "dft", "known_error": "In our tests of r²SCAN on nine mostly stiff crystals without moments, the gap's dE/d ln V was on average 1.0 eV from the measured one and its dE/dP 7 meV per GPa, though a soft crystal's error per GPa can be many times that."}, "notes": ["The slopes leave out spin–orbit coupling, which can change them.", "The remaining notes are on the crystal's structure and ground state.", "The gap of a halide in r²SCAN is typically 25 to 35% too narrow, by our tests."], "caution": "Some of these results are doubtful; see the notes after them.", "values": {"gap_slope_with_pressure_meV_per_GPa": 4.4, "gap_slope_with_log_volume_eV": -0.16, "least_direct_gap_slope_with_log_volume_eV": -0.16, "hydrostatic_bulk_modulus_GPa": 36.1}, "structure": {"cell": {"a": 5.024, "c": 9.459}, "sites": [["Zn", "2c", "1/3", "2/3", 0.25], ["Sn", "2b", 0, 0, 0], ["F", "12i", 0.0251, 0.3311, 0.1221]], "relaxed_in": "r²SCAN", "starting_structure": "a calculated one from the Alexandria database"}, "ground_state": {"method": "r²SCAN", "program": "dft", "energy_above_hull_meV_per_atom": 7, "band_gap_eV": 4.64, "band_gap_with_spin_orbit_eV": 4.63, "magnetic_order": "none"}, "notes_on_the_results": {"notes": ["With 2% less and more volume (steps of 0.02 in ln V), and the shape and atoms relaxed, the pressure changes by +0.76 and −0.69 GPa, which is a bulk modulus of 36.1 GPa. Each 1% of volume changes a by 0.46% and c by 0.08%.", "The r²SCAN gap changes by +4 meV when squeezed and by −2 meV when stretched, so dE/d ln V is −0.16 eV and dE/dP is 4.4 meV per GPa.", "The gap stays direct, so the least direct gap has nearly the same slope.", "A slope of under 1 eV in the volume is within the method's error, so even its sign is unsure.", "The remaining notes are on the crystal's structure and ground state.", "The crystal lies 7 meV per atom above another structure of this formula, one from the Materials Project in space group R-3."]}, "run_times": {"this_property": ["r²SCAN relaxation in a fixed cell, 5 runs (16 atoms, 256 k-points): from 4 s (1 step) to 21 s (5 steps) on 16 vCPUs, summing to 62 s.", "r²SCAN single point with band energies, 3 runs (16 atoms, 48 k-points, bands at 28 k-points): 18 s each on 4 vCPUs (Intel Xeon), summing to 54 s.", "Together these used 20 vCPU-minutes."]}}